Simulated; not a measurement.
{"formula": "TiIn", "space_group": "P4/mmm", "property": "a calculation that gave no result", "of": {"calculation": "a metal's optical spectrum", "settings": {"wavelength": 633, "thickness": 10, "windows": true}}, "method": {"name": "a metal's optical spectrum, for the crystal as relaxed in r²SCAN", "program": "dft"}, "caution": "The crystal's structure or ground state is in some doubt; see the notes after the results.", "structure": {"cell": {"a": 2.981, "c": 4.355}, "sites": [["Ti", "1a", 0, 0, 0], ["In", "1d", 0.5, 0.5, 0.5]], "relaxed_in": "r²SCAN", "starting_structure": "a calculated one from the Materials Project"}, "ground_state": {"method": "r²SCAN", "program": "dft", "energy_above_hull_meV_per_atom": 0, "magnetic_order": "antiferromagnetic"}, "notes_on_the_results": {"notes": ["The electrons settled in another state when the spectrum was calculated.", "The remaining notes are on the crystal's structure and ground state.", "Only some starts reach its moments, and DFT often gives such a metal moments that the real one lacks, so this one's may not be real.", "In its magnetic order, a distortion strains the crystal by up to 0.5%, which is averaged out in the structure that is given."]}, "run_times": {"this_calculation": ["r²SCAN single point with independent-particle optics (4 atoms, 3,200 k-points, 34 empty bands, spin-polarised): 4.3 min on 16 vCPUs (AMD EPYC)."]}}